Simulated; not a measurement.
{"formula": "Gd3ONTe2", "space_group": "Pnma", "property": "infrared spectrum", "method": {"name": "r²SCAN, from the harmonic vibrations at Γ and the Born charges, with those charges from Berry phases, and with the electronic permittivity in PBEsol", "program": "dft", "known_error": "In our tests of r²SCAN on 200 measured infrared and Raman lines of 41 crystals, half of the frequencies were within 1.6% and nine in ten within 7%, soft ones worst, but no intensity was compared with a measurement; none of those tests was on a magnet."}, "notes": ["By symmetry, the optical modes are 14Ag + 7B1g + 14B2g + 7B3g, seen in Raman spectra alone; 13B1u + 6B2u + 13B3u, seen in infrared spectra alone; and 7Au, seen in neither.", "Only a few kinds of bond are examined in naming a mode's motion, so it may also stretch others.", "The lines are at their harmonic, transverse frequencies. Stability away from Γ wasn't calculated. Intensities are areas, averaged over directions and for a mole of the formula as it's written. A relative one has the largest as 100, and is null where symmetry forbids the line. Brackets give the direction of the field that is absorbed. Only the main shares of the kinetic energy are given.", "The values leave out spin–orbit coupling.", "The remaining notes are on the crystal's structure and ground state.", "The gap in r²SCAN is typically 20 to 30% too narrow, by our tests.", "r²SCAN can choose the wrong magnetic order, or give one to a crystal that really has none."], "structure": {"cell": {"a": 13.458, "b": 4.096, "c": 12.21}, "sites": [["Gd", "4c", 0.0223, 0.25, 0.1208], ["Gd", "4c", 0.189, 0.25, 0.8526], ["Gd", "4c", 0.3949, 0.25, 0.1154], ["O", "4c", 0.0404, 0.25, 0.9333], ["N", "4c", 0.3697, 0.25, 0.2894], ["Te", "4c", 0.2722, 0.25, 0.5726], ["Te", "4c", 0.4337, 0.25, 0.848]], "relaxed_in": "r²SCAN", "starting_structure": "a calculated one from the Materials Project"}, "values": {"infrared_active_lines": 32, "strongest_line_cm-1": 324, "its_intensity_km_per_mol": 1725, "total_intensity_km_per_mol": 6530, "highest_polar_longitudinal_frequency_cm-1": 600, "lines": [{"frequency_cm-1": 29, "symmetry": "Au", "relative_intensity": null, "raman_active": false, "kinetic_energy": "Gd 61%, Te 36%"}, {"frequency_cm-1": 40, "symmetry": "B3u (∥ a)", "relative_intensity": 0, "raman_active": false, "kinetic_energy": "Gd 78%, Te 18%"}, {"frequency_cm-1": 42, "symmetry": "B3g", "relative_intensity": null, "raman_active": true, "kinetic_energy": "Te 50%, Gd 49%"}, {"frequency_cm-1": 47, "symmetry": "B1g", "relative_intensity": null, "raman_active": true, "kinetic_energy": "Gd 53%, Te 46%"}, {"frequency_cm-1": 49, "symmetry": "B1u (∥ c)", "relative_intensity": 0, "raman_active": false, "kinetic_energy": "Gd 72%, Te 25%"}, {"frequency_cm-1": 51, "symmetry": "Ag", "relative_intensity": null, "raman_active": true, "kinetic_energy": "Gd 56%, Te 42%"}, {"frequency_cm-1": 54, "symmetry": "Au", "relative_intensity": null, "raman_active": false, "kinetic_energy": "Gd 65%, Te 32%"}, {"frequency_cm-1": 55, "symmetry": "B2g", "relative_intensity": null, "raman_active": true, "kinetic_energy": "Gd 55%, Te 44%"}, {"frequency_cm-1": 61, "symmetry": "Ag", "relative_intensity": null, "raman_active": true, "kinetic_energy": "Gd 57%, Te 40%"}, {"frequency_cm-1": 63, "symmetry": "B2u (∥ b)", "relative_intensity": 3, "raman_active": false, "kinetic_energy": "Gd 61%, Te 37%"}, {"frequency_cm-1": 66, "symmetry": "B3u (∥ a)", "relative_intensity": 0, "raman_active": false, "kinetic_energy": "Gd 74%, Te 24%"}, {"frequency_cm-1": 68, "symmetry": "B1u (∥ c)", "relative_intensity": 2, "raman_active": false, "kinetic_energy": "Gd 62%, Te 35%"}, {"frequency_cm-1": 71, "symmetry": "B2g", "relative_intensity": null, "raman_active": true, "kinetic_energy": "Gd 51%, Te 46%"}, {"frequency_cm-1": 76, "symmetry": "B3u (∥ a)", "relative_intensity": 0, "raman_active": false, "kinetic_energy": "Te 74%, Gd 24%"}, {"frequency_cm-1": 77, "symmetry": "B1u (∥ c)", "relative_intensity": 5, "raman_active": false, "kinetic_energy": "Te 58%, Gd 41%"}, {"frequency_cm-1": 78, "symmetry": "B1g", "relative_intensity": null, "raman_active": true, "kinetic_energy": "Gd 65%, Te 34%"}, {"frequency_cm-1": 78, "symmetry": "Ag", "relative_intensity": null, "raman_active": true, "kinetic_energy": "Gd 53%, Te 46%"}, {"frequency_cm-1": 79, "symmetry": "B3g", "relative_intensity": null, "raman_active": true, "kinetic_energy": "Gd 61%, Te 37%"}, {"frequency_cm-1": 80, "symmetry": "B2g", "relative_intensity": null, "raman_active": true, "kinetic_energy": "Gd 53%, Te 45%"}, {"frequency_cm-1": 85, "symmetry": "B1g", "relative_intensity": null, "raman_active": true, "kinetic_energy": "Te 76%, Gd 23%"}, {"frequency_cm-1": 86, "symmetry": "B2u (∥ b)", "relative_intensity": 0, "raman_active": false, "kinetic_energy": "Te 78%, Gd 21%"}, {"frequency_cm-1": 87, "symmetry": "Au", "relative_intensity": null, "raman_active": false, "kinetic_energy": "Te 82%, Gd 18%"}, {"frequency_cm-1": 87, "symmetry": "B2g", "relative_intensity": null, "raman_active": true, "kinetic_energy": "Gd 73%, Te 25%"}, {"frequency_cm-1": 87, "symmetry": "B3g", "relative_intensity": null, "raman_active": true, "kinetic_energy": "Te 68%, Gd 32%"}, {"frequency_cm-1": 87, "symmetry": "Ag", "relative_intensity": null, "raman_active": true, "kinetic_energy": "Gd 52%, Te 47%"}, {"frequency_cm-1": 88, "symmetry": "B3u (∥ a)", "relative_intensity": 0, "raman_active": false, "kinetic_energy": "Te 76%, Gd 24%"}, {"frequency_cm-1": 92, "symmetry": "B1u (∥ c)", "relative_intensity": 0, "raman_active": false, "kinetic_energy": "Te 72%, Gd 27%"}, {"frequency_cm-1": 96, "symmetry": "B1u (∥ c)", "relative_intensity": 1, "raman_active": false, "kinetic_energy": "Gd 62%, Te 37%"}, {"frequency_cm-1": 96, "symmetry": "B2g", "relative_intensity": null, "raman_active": true, "kinetic_energy": "Te 94%"}, {"frequency_cm-1": 101, "symmetry": "Ag", "relative_intensity": null, "raman_active": true, "kinetic_energy": "Te 84%, Gd 16%"}, {"frequency_cm-1": 104, "symmetry": "B2u (∥ b)", "relative_intensity": 5, "raman_active": false, "kinetic_energy": "Gd 80%, Te 20%"}, {"frequency_cm-1": 105, "symmetry": "Au", "relative_intensity": null, "raman_active": false, "kinetic_energy": "Gd 83%, Te 16%"}, {"frequency_cm-1": 110, "symmetry": "B1g", "relative_intensity": null, "raman_active": true, "kinetic_energy": "Gd 76%, Te 24%"}, {"frequency_cm-1": 110, "symmetry": "B3u (∥ a)", "relative_intensity": 7, "raman_active": false, "kinetic_energy": "Gd 52%, Te 47%"}, {"frequency_cm-1": 113, "symmetry": "Au", "relative_intensity": null, "raman_active": false, "kinetic_energy": "Gd 66%, Te 34%"}, {"frequency_cm-1": 113, "symmetry": "B3g", "relative_intensity": null, "raman_active": true, "kinetic_energy": "Gd 68%, Te 32%"}, {"frequency_cm-1": 114, "symmetry": "B2u (∥ b)", "relative_intensity": 7, "raman_active": false, "kinetic_energy": "Gd 69%, Te 31%"}, {"frequency_cm-1": 116, "symmetry": "B3g", "relative_intensity": null, "raman_active": true, "kinetic_energy": "Gd 88%"}, {"frequency_cm-1": 118, "symmetry": "B1g", "relative_intensity": null, "raman_active": true, "kinetic_energy": "Gd 81%, Te 19%"}, {"frequency_cm-1": 118, "symmetry": "Ag", "relative_intensity": null, "raman_active": true, "kinetic_energy": "Gd 72%, Te 27%"}, {"frequency_cm-1": 121, "symmetry": "B2g", "relative_intensity": null, "raman_active": true, "kinetic_energy": "Te 73%, Gd 27%"}, {"frequency_cm-1": 121, "symmetry": "B1u (∥ c)", "relative_intensity": 2, "raman_active": false, "kinetic_energy": "Te 87%"}, {"frequency_cm-1": 124, "symmetry": "Ag", "relative_intensity": null, "raman_active": true, "kinetic_energy": "Te 74%, Gd 25%"}, {"frequency_cm-1": 124, "symmetry": "B3u (∥ a)", "relative_intensity": 0, "raman_active": false, "kinetic_energy": "Te 91%"}, {"frequency_cm-1": 125, "symmetry": "B2g", "relative_intensity": null, "raman_active": true, "kinetic_energy": "Gd 72%, Te 28%"}, {"frequency_cm-1": 137, "symmetry": "B1u (∥ c)", "relative_intensity": 0, "raman_active": false, "kinetic_energy": "Gd 81%, Te 18%"}, {"frequency_cm-1": 143, "symmetry": "Ag", "relative_intensity": null, "raman_active": true, "kinetic_energy": "Gd 67%, Te 33%"}, {"frequency_cm-1": 147, "symmetry": "B3u (∥ a)", "relative_intensity": 7, "raman_active": false, "kinetic_energy": "Gd 77%, Te 23%"}, {"frequency_cm-1": 152, "symmetry": "B3u (∥ a)", "relative_intensity": 0, "raman_active": false, "kinetic_energy": "Gd 90%"}, {"frequency_cm-1": 155, "symmetry": "B1u (∥ c)", "relative_intensity": 0, "raman_active": false, "kinetic_energy": "Gd 69%, Te 30%"}, {"frequency_cm-1": 157, "symmetry": "B2g", "relative_intensity": null, "raman_active": true, "kinetic_energy": "Gd 64%, Te 35%"}, {"frequency_cm-1": 167, "symmetry": "Ag", "relative_intensity": null, "raman_active": true, "kinetic_energy": "Gd 98%"}, {"frequency_cm-1": 169, "symmetry": "B2g", "relative_intensity": null, "raman_active": true, "kinetic_energy": "Gd 98%"}, {"frequency_cm-1": 172, "symmetry": "Ag", "relative_intensity": null, "raman_active": true, "kinetic_energy": "Gd 96%"}, {"frequency_cm-1": 176, "symmetry": "B2g", "relative_intensity": null, "raman_active": true, "kinetic_energy": "Gd 91%"}, {"frequency_cm-1": 176, "symmetry": "B3u (∥ a)", "relative_intensity": 0, "raman_active": false, "kinetic_energy": "Gd 95%"}, {"frequency_cm-1": 186, "symmetry": "B1u (∥ c)", "relative_intensity": 0, "raman_active": false, "kinetic_energy": "Gd 95%"}, {"frequency_cm-1": 324, "symmetry": "B2u (∥ b)", "relative_intensity": 100, "raman_active": false, "kinetic_energy": "O 65%, N 28%", "motion": "stretches Gd–O"}, {"frequency_cm-1": 326, "symmetry": "Au", "relative_intensity": null, "raman_active": false, "kinetic_energy": "O 67%, N 27%", "motion": "stretches Gd–O"}, {"frequency_cm-1": 341, "symmetry": "Ag", "relative_intensity": null, "raman_active": true, "kinetic_energy": "O 94%", "motion": "stretches Gd–O"}, {"frequency_cm-1": 342, "symmetry": "B2g", "relative_intensity": null, "raman_active": true, "kinetic_energy": "O 95%", "motion": "stretches Gd–O"}, {"frequency_cm-1": 352, "symmetry": "B1u (∥ c)", "relative_intensity": 25, "raman_active": false, "kinetic_energy": "O 60%, N 36%", "motion": "stretches Gd–O and Gd–N"}, {"frequency_cm-1": 360, "symmetry": "B3u (∥ a)", "relative_intensity": 5, "raman_active": false, "kinetic_energy": "N 49%, O 47%"}, {"frequency_cm-1": 365, "symmetry": "B3g", "relative_intensity": null, "raman_active": true, "kinetic_energy": "N 78%, O 19%", "motion": "stretches Gd–N"}, {"frequency_cm-1": 369, "symmetry": "B1g", "relative_intensity": null, "raman_active": true, "kinetic_energy": "N 78%, O 19%", "motion": "stretches Gd–N"}, {"frequency_cm-1": 402, "symmetry": "B3u (∥ a)", "relative_intensity": 50, "raman_active": false, "kinetic_energy": "O 79%, N 15%", "motion": "stretches Gd–O"}, {"frequency_cm-1": 404, "symmetry": "B2u (∥ b)", "relative_intensity": 15, "raman_active": false, "kinetic_energy": "N 69%, O 30%", "motion": "stretches Gd–N"}, {"frequency_cm-1": 405, "symmetry": "Au", "relative_intensity": null, "raman_active": false, "kinetic_energy": "N 71%, O 28%", "motion": "stretches Gd–N"}, {"frequency_cm-1": 420, "symmetry": "B1u (∥ c)", "relative_intensity": 60, "raman_active": false, "kinetic_energy": "O 83%", "motion": "stretches Gd–O"}, {"frequency_cm-1": 423, "symmetry": "Ag", "relative_intensity": null, "raman_active": true, "kinetic_energy": "N 85%", "motion": "stretches Gd–N"}, {"frequency_cm-1": 426, "symmetry": "B2g", "relative_intensity": null, "raman_active": true, "kinetic_energy": "N 82%, O 15%", "motion": "stretches Gd–N"}, {"frequency_cm-1": 446, "symmetry": "B1g", "relative_intensity": null, "raman_active": true, "kinetic_energy": "O 80%, N 20%", "motion": "stretches Gd–O"}, {"frequency_cm-1": 446, "symmetry": "B3g", "relative_intensity": null, "raman_active": true, "kinetic_energy": "O 80%, N 19%", "motion": "stretches Gd–O"}, {"frequency_cm-1": 466, "symmetry": "B3u (∥ a)", "relative_intensity": 20, "raman_active": false, "kinetic_energy": "O 53%, N 43%", "motion": "stretches Gd–O and Gd–N"}, {"frequency_cm-1": 486, "symmetry": "B1u (∥ c)", "relative_intensity": 8, "raman_active": false, "kinetic_energy": "N 61%, O 33%", "motion": "stretches Gd–N"}, {"frequency_cm-1": 488, "symmetry": "Ag", "relative_intensity": null, "raman_active": true, "kinetic_energy": "O 80%, N 17%", "motion": "stretches Gd–O"}, {"frequency_cm-1": 498, "symmetry": "B2g", "relative_intensity": null, "raman_active": true, "kinetic_energy": "O 84%", "motion": "stretches Gd–O"}, {"frequency_cm-1": 563, "symmetry": "Ag", "relative_intensity": null, "raman_active": true, "kinetic_energy": "N 86%", "motion": "stretches Gd–N"}, {"frequency_cm-1": 567, "symmetry": "B1u (∥ c)", "relative_intensity": 45, "raman_active": false, "kinetic_energy": "N 84%", "motion": "stretches Gd–N"}, {"frequency_cm-1": 577, "symmetry": "B3u (∥ a)", "relative_intensity": 7, "raman_active": false, "kinetic_energy": "N 86%", "motion": "stretches Gd–N"}, {"frequency_cm-1": 600, "symmetry": "B2g", "relative_intensity": null, "raman_active": true, "kinetic_energy": "N 94%", "motion": "stretches Gd–N"}]}, "ground_state": {"method": "r²SCAN", "program": "dft", "energy_above_hull_meV_per_atom": 0, "magnetic_order": "antiferromagnetic"}, "notes_on_the_results": {"notes": ["HSE06 gave no electronic permittivity. One of its runs stopped before its end. So PBEsol stood in for HSE06. In our tests PBEsol+U's value was 8 to 34% above HSE06's in seven magnets, and 81% in one with a narrow gap, so it doesn't compare well with another crystal's in HSE06.", "The Born charges, as means over directions and each element's atoms, are 4.07 for Gd, −3.21 for O, −3.98 for N and −2.51 for Te. A line's dipole needn't follow from the mean Born charges, since their principal values run from 3.39 to 5.29 for Gd, from −4.65 to −3.10 for N and from −2.96 to −1.92 for Te."]}, "run_times": {"this_property": ["r²SCAN finite-difference Γ-point phonons with their ground state (28 atoms, 40 k-points, spin-polarised): 32 min on 16 vCPUs (AMD EPYC).", "r²SCAN single point with Berry-phase polarisation, 29 runs (28 atoms, 81 k-points, spin-polarised): 72 s to 5.7 min each on 16 vCPUs, summing to 1.8 h.", "HSE06 single point (28 atoms, 12 k-points, spin-polarised): 7.0 min on 16 vCPUs (Intel Xeon).", "HSE06 DFPT permittivity and Born charges with their ground state, unfinished (28 atoms, 12 k-points, spin-polarised): 10 h on 32 vCPUs (Intel Xeon).", "PBEsol single point (28 atoms, 20 k-points, spin-polarised): 1.9 min on 4 vCPUs (Intel Xeon).", "PBEsol single point (28 atoms, 81 k-points, spin-polarised): 66 s on 16 vCPUs (Intel Xeon).", "PBEsol single point with band energies, 2 runs (28 atoms, 81 k-points, spin-polarised): 79 s (bands at 13 k-points) and 4.5 min (bands at 75 k-points) on 16 vCPUs (Intel Xeon).", "PBEsol DFPT permittivity and Born charges with their ground state (28 atoms, 40 k-points, 576-point k-mesh for the field's response in a reduced basis, spin-polarised): 13 min on 32 vCPUs (AMD EPYC).", "Together these used 368 vCPU-hours."]}}